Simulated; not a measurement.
{"formula": "K2ZnSnBr6", "space_group": "R3", "property": "spin–orbit splittings at the band edges", "method": {"name": "r²SCAN with spin–orbit coupling", "program": "dft", "known_error": "In our tests on 11 semiconductors with no atom heavier than tellurium, r²SCAN's split-off energies were typically 5% under the measured ones (in Carrier and Wei, arXiv:cond-mat/0403409), while its gaps are usually too narrow, and its spin splittings have had only one test against measurement (Sakano et al., arXiv:1205.3005)."}, "notes": ["The bands, and so the gap, were made self-consistent with spin–orbit coupling, with no atom moved.", "Coordinates of k are in the reciprocal axes of the conventional cell.", "The remaining notes are on the crystal's structure and ground state.", "The gap of a halide in r²SCAN+rVV10 is typically 25 to 35% too narrow, by our tests."], "caution": "The crystal's structure or ground state is in some doubt; see the notes after the results.", "values": {"r²SCAN_gap_without_the_coupling_eV": 2.97, "r²SCAN_gap_with_the_coupling_eV": 2.93, "valence_top_at": "near k = (0.33, −0.25, 1.46)", "conduction_bottom_at": "zone-boundary point k = (0, 0, 1.5)", "valence_spin_splitting_meV": 11, "conduction_spin_splitting_meV": 0, "conduction_spin_splitting_coefficient_α_eV_Å": "under 0.05"}, "structure": {"cell": {"a": 7.672, "c": 20.865}, "sites": [["K", "3a", 0, 0, 0], ["K", "3a", 0, 0, 0.4889], ["Zn", "3a", 0, 0, 0.2415], ["Sn", "3a", 0, 0, 0.7767], ["Br", "9b", 0.0591, 0.3446, 0.8902], ["Br", "9b", 0.0698, 0.7382, 0.3773]], "relaxed_in": "r²SCAN+rVV10", "starting_structure": "a calculated one from the Alexandria database"}, "ground_state": {"method": "r²SCAN+rVV10", "program": "dft", "energy_above_hull_meV_per_atom": 81, "magnetic_order": "none"}, "notes_on_the_results": {"notes": ["Without the coupling, neither edge is a threefold level that lies clear of the other bands, so no split-off energy is given.", "Spins at the valence edge: the band's two branches lie 11 meV apart. The edge is a valley away from the k-points at which time reversal makes them meet, so it has no linear coefficient.", "Spins at the conduction edge: the band's two branches lie within 1 meV of each other. Near the zone-boundary point k = (0, 0, 1.5) they have no splitting that is linear in k, or one with a coefficient under 0.05 eV Å. The fit gives about 0.042, which is too small to be resolved here.", "The remaining notes are on the crystal's structure and ground state.", "The crystal's relaxation moved far from the starting structure."]}, "run_times": {"this_property": ["r²SCAN single point, 2 runs (10 atoms): 8 s (3×3×3 k-mesh) and 19 s (5×5×5 k-mesh) on 4 vCPUs (Intel Xeon).", "r²SCAN single point with band energies, 3 runs (10 atoms, 3×3×3 k-mesh): from 12 s (bands at 15 k-points) to 23 s (bands at 52 k-points) on 4 vCPUs (Intel Xeon), summing to 56 s.", "r²SCAN+SOC single point with band energies (10 atoms, 3×3×3 k-mesh, with a search for the band edges over many further k-points): 46 s on 16 vCPUs (Intel Xeon).", "Together these used 18 vCPU-minutes."]}}